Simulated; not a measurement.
{"formula": "BaCa2Si3O9", "space_group": "P-1", "property": "point defect", "of": {"defect": "La on Ba's site"}, "method": {"name": "HSE06 supercell at one k-point, with the atoms held where r²SCAN left them after a search in PBEsol, and corrected for its size", "program": "VASP 6.6.1, with our DFT code for the band gap and the permittivities, and pydefect 0.10.1 for the correction"}, "notes": ["Charges from +1 to −3 were calculated, in a supercell of 90 atoms whose images lie 10.5 Å apart. There, at one mean-value k-point, away from Γ, VASP relaxed 23 defect structures with PBEsol, and then, with r²SCAN, the best at each charge that the defect held. A relaxation stops, often at its first step in the second functional, once it is predicted to gain under 4 meV more in the first or 8 meV in the second, and that gain is counted. One that runs out of steps may have up to 50 meV left. The size correction (after Kumagai and Oba) uses a static permittivity of 8.8 to 12.1 by axis.", "VASP then ran HSE06 on five of the defect's structures and on the perfect cell, with the atoms held. Those are the states that were stable in r²SCAN or might become so, with any other spin that lay lowest in PBEsol but that neither of the two could hold, and the hybrid hasn't tested any other charge. The valence-band top is the perfect cell's highest level, moved by r²SCAN's step from its k-point to the true top, and the gap of 6.5 eV is HSE06's by our DFT code.", "Where La has a partly filled d or f shell, its levels are less sure, since its structures and spins come from semilocal functionals, and a hybrid too can misplace such a shell.", "This La has its usual valence at a charge of +1, so at −2 the last electrons may be trapped on the host's atoms beside it. Only the nearest neighbours are listed, so longer bonds may be left out.", "The remaining notes are on the crystal's structure and ground state.", "The gap in r²SCAN is typically 20 to 30% too narrow, by our tests."], "caution": "Some of these results are doubtful; see the notes after them.", "values": {"host_band_gap_eV": 6.51, "stable_charges": null, "transition_levels": [{"charges": "+1/0", "above_valence_band_eV": null, "below_conduction_band_eV": null}, {"charges": "0/-2", "above_valence_band_eV": null, "below_conduction_band_eV": null}]}, "structure": {"cell": {"a": 6.693, "b": 6.759, "c": 9.622, "alpha": 88.28, "beta": 69.79, "gamma": 77.73}, "sites": [["Ba", "2i", 0.1691, 0.4515, 0.1514], ["Ca", "2i", 0.2261, 0.9379, 0.8277], ["Ca", "2i", 0.2749, 0.2208, 0.4891], ["Si", "2i", 0.2306, 0.7351, 0.4809], ["Si", "2i", 0.2917, 0.9413, 0.1951], ["Si", "2i", 0.3766, 0.4036, 0.7764], ["O", "2i", 0.0385, 0.6407, 0.5866], ["O", "2i", 0.138, 0.8618, 0.3548], ["O", "2i", 0.1534, 0.0087, 0.0892], ["O", "2i", 0.2275, 0.601, 0.8755], ["O", "2i", 0.2337, 0.2669, 0.7366], ["O", "2i", 0.337, 0.8729, 0.5557], ["O", "2i", 0.4001, 0.1134, 0.2328], ["O", "2i", 0.4252, 0.5454, 0.3722], ["O", "2i", 0.4826, 0.7298, 0.1242]], "relaxed_in": "r²SCAN", "starting_structure": "a measured one from the Crystallography Open Database"}, "ground_state": {"method": "r²SCAN", "program": "our DFT code", "energy_above_hull_meV_per_atom": 0, "magnetic_order": "none"}, "notes_on_the_results": {"notes": ["The study in r²SCAN has these doubts. At a charge of 0 the electron settles on La, whose empty 4f levels r²SCAN puts too low, so that charge's energy and levels aren't settled. At a charge of −2 the electron settles on La, whose empty 4f levels r²SCAN puts too low, so that charge's energy and levels aren't settled. Whether a charge more negative than 0 is stable isn't known, since that turns on an energy that this method can't give. The hybrid ran only on its structures, so a level beside a charge of 0 and −2 isn't settled here either.", "At a charge of −1 it was run only without spin, between two states that have spin. So a lower state there may have been missed, and the level that skips it isn't settled.", "As the Fermi level rises through the gap, the defect's charge seems to go from +1 to 0, then −2. (+1/0) isn't settled, and came out 5.76 eV above the valence-band top and 0.75 eV below the conduction-band bottom. (0/−2) isn't settled, and came out 6.16 eV above the valence-band top and 0.35 eV below the conduction-band bottom. It takes more than one electron at once, but there the charge −1 lies 0.01 eV higher, so near that a negative U isn't shown.", "Counting from the valence-band top, the study from r²SCAN's energies, in the same gap, has (+1/0) at 5.70 eV; (0/−2) at 6.11 eV. Not all of that study's levels are settled.", "At a charge of +1, it has 7 O at 2.33 to 2.88 Å, where Ba had 8 O at 2.55 to 3.10 Å (of which 1 O is now 3.26 Å away), and lies 0.3 Å off the site. At a charge of 0, with one unpaired electron and 80% of the atoms' spin on one La, it has 7 O at 2.46 to 2.84 Å, where Ba had 8 O at 2.55 to 3.10 Å (of which 1 O is now 3.36 Å away), and lies 0.4 Å off the site. At a charge of −2, with one unpaired electron and 64% of the atoms' spin on one La, it has 6 O at 2.43 to 2.69 Å, where Ba had 8 O at 2.55 to 3.10 Å (of which 2 O are now 3.19 to 3.37 Å away), and lies 0.5 Å off the site, and one O atom has moved 1.2 Å off its site.", "HSE06 often makes so wide a gap too narrow, by a few tenths of an eV or, in the widest, by over 2 eV, so levels may lie further from one edge or both than is given, and one just inside the true gap may be missed."], "on_the_method": {"known_error": "Twenty donors' levels were 0.13 eV from measured ones on average, but the eight deeper than 0.1 eV were 0.3 off and the worst 1.2."}}, "run_times": {"this_property": ["Our DFT code, r²SCAN single point (30 atoms, 24 k-points): 13 s on 4 vCPUs (AMD EPYC).", "Our DFT code, HSE06 single point with band energies (30 atoms, 18 k-points, bands at 3 k-points): 3.0 min on 16 vCPUs (AMD EPYC).", "Our DFT code, r²SCAN single point with band energies (30 atoms, 60 k-points, bands at 4 k-points): 13 s on 16 vCPUs (AMD EPYC).", "Our DFT code, r²SCAN DFPT Γ-point phonons, permittivity and Born charges with their ground state (30 atoms, 24 k-points, further k-points of its own for the field's response): 80 s on 16 vCPUs (AMD EPYC).", "pydefect, finite-size charge corrections, 28 runs: 2 to 3 s each on 4 vCPUs, summing to 63 s.", "Its runs, timed or not, include those on the perfect crystal, and the semilocal search for the defect's structures."]}}